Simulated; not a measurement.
{"formula": "Hf2Ir3Zn2", "space_group": "C2/m", "property": "electric field gradients and quadrupole couplings", "method": {"name": "r²SCAN", "program": "dft", "known_error": "These runs use's own PAW data, which differ from the ground state's."}, "notes": ["The gradients are for atoms at rest. Vzz is the tensor's principal value of largest size. A coupling is the size of eQVzz/h, for the isotope's tabulated quadrupole moment Q (Stone, IAEA, INDC(NDS)-0833, 2021). A site's number counts its element's sites in the structure's order.", "Spin–orbit coupling is left out, which can move the gradients at and beside Hf and Ir. In our tests it moved some heavy elements' by next to nothing, and Bi's in Bi₂Se₃ by over half."], "caution": "Some of these results are doubtful; see the notes after them.", "structure": {"cell": {"a": 7.876, "b": 4.526, "c": 7.457, "beta": 120.78}, "sites": [["Hf", "4i", 0.2525, 0, 0.8341], ["Ir", "2a", 0, 0, 0], ["Ir", "4i", 0.4607, 0, 0.262], ["Zn", "4i", 0.198, 0, 0.4003]], "relaxed_in": "r²SCAN", "starting_structure": "a calculated one from the Alexandria database"}, "values": {"sites": {"Hf": {"Vzz_1e21_V_per_m2": 20.3, "asymmetry": 0.04, "isotope": "177Hf", "quadrupole_coupling_size_MHz": 1652, "highest_NQR_line_MHz": 354}, "Ir1": {"Vzz_1e21_V_per_m2": -14.6, "asymmetry": 0.4, "Vzz_axis": "at 14° to its shortest bond (to Zn)", "isotope": "191Ir", "quadrupole_coupling_size_MHz": 288, "highest_NQR_line_MHz": 148}, "Ir2": {"Vzz_1e21_V_per_m2": 9.83, "asymmetry": 0.83, "Vzz_axis": "along c", "isotope": "191Ir", "quadrupole_coupling_size_MHz": 194, "highest_NQR_line_MHz": 108}, "Zn": {"Vzz_1e21_V_per_m2": -6.86, "asymmetry": 0.35, "isotope": "67Zn", "quadrupole_coupling_size_MHz": 20.2, "highest_NQR_line_MHz": 5.93}}}, "ground_state": {"method": "r²SCAN", "program": "dft", "energy_above_hull_meV_per_atom": 87, "magnetic_order": "none"}, "notes_on_the_results": {"notes": ["By Löwdin's projections in the DFT code, Ir1's d orbitals hold 8.09 electrons, and dxy + dx²−y² − (dxz + dyz)/2 − dz² is −0.08, with z along the axis of Vzz; Ir2's d orbitals hold 8.21 electrons, and dxy + dx²−y² − (dxz + dyz)/2 − dz² is +0.01, with z along the axis of Vzz. These counts move charge from anions to cations, so they compare only between sites with like neighbours, and to about 0.03 electron. A positive imbalance makes Vzz more positive, but uneven p orbitals, which aren't counted, often outweigh it.", "The gradient at Ir1 and Ir2 is less sure than the known error says.", "At Hf and Zn, a coarser mesh of k-points may change the gradient by up to a quarter, or by 0.04 × 10²¹ V/m² where it is small.", "Where the asymmetry is near 1, Vzz's sign and axis say little."]}, "run_times": {"this_property": ["r²SCAN single point with electric field gradients (7 atoms, 3,564 k-points): 31 s on 16 vCPUs (Intel Xeon).", "r²SCAN single point with electric field gradients on a coarser k-mesh as a check (7 atoms, 1,728 k-points): 63 s on 4 vCPUs (Intel Xeon).", "r²SCAN single point (7 atoms, 768 k-points): 76 s on 4 vCPUs (Intel Xeon).", "Together these used 18 vCPU-minutes."]}}